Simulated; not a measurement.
{"formula": "Pd3Te8", "space_group": "R-3", "property": "plasma frequency and Fermi velocity", "method": {"name": "r²SCAN+rVV10", "program": "The DFT code and BoltzTraP2 26.3.1", "known_error": "In our tests on 28 metals, its plasma frequencies missed the measured ones by 13% in the median and were mostly too high, most of all in the magnets Fe and FeSn, at 1.7 and 2.6 times the measured."}, "notes": ["BoltzTraP2 interpolated the bands from 2682 irreducible k-points. The sums over the Fermi surface are at 300 K, without spin–orbit coupling. The plasma frequency is Drude's, unscreened. All electrons are taken to have one mean free path λ, which isn't calculated. Correlations that make electrons heavier are left out."], "structure": {"cell": {"a": 9.449, "c": 10.738}, "sites": [["Pd", "9d", 0.5, 0, 0.5], ["Te", "6c", 0, 0, 0.1312], ["Te", "18f", -0.0012, 0.2416, 0.6009]], "relaxed_in": "r²SCAN+rVV10", "starting_structure": "a calculated one, made by putting other elements into a structure from the Materials Project or the Crystallography Open Database and relaxing it with the learned potential PET-OMat"}, "values": {"plasma_frequency_eV": 4.69, "rms_fermi_velocity_1e5_m_per_s": 6.85, "resistivity_times_mean_free_path_1e-16_ohm_m2": 16.5, "lowest_plasma_frequency_eV": 3.97, "highest_plasma_frequency_eV": 5.85, "resistivity_times_mean_free_path_along_best_axis_1e-16_ohm_m2": 11.2, "resistivity_times_mean_free_path_along_worst_axis_1e-16_ohm_m2": 21.5}, "ground_state": {"method": "r²SCAN+rVV10", "program": "dft", "energy_above_hull_meV_per_atom": 33, "magnetic_order": "none"}, "notes_on_the_results": {"notes": ["The plasma frequency is 3.97 eV in the ab plane and 5.85 along c, with a root mean square of 4.69. On their own k-mesh, these sums have 0.45 states per eV and atom at the Fermi level.", "The resistivity times λ is 21.5 × 10⁻¹⁶ Ω m² in the ab plane and 11.2 along c, with a harmonic mean of 16.5."]}, "run_times": {"this_property": ["r²SCAN+rVV10 single point with band energies, 11 runs (11 atoms, 196 k-points): from 9 s (bands at 46 k-points) to 79 s (bands at 1,136 k-points) on 16 vCPUs (AMD EPYC), summing to 6.8 min.", "BoltzTraP2, band interpolation and Boltzmann transport, 5 runs (11 atoms, 5 bands): from 3 s (46 irreducible k-points) to 45 s (2,682 irreducible k-points) on 4 vCPUs (AMD EPYC), summing to 68 s.", "Together these used 1.9 vCPU-hours."]}}